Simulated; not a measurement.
{"step": "CH3C(C)C(C)CH3* → 2 CH3CC*", "face": "CsCl-type RuSi(110)", "about": "Part of a network of reactions for the thermal atomic layer deposition of RuSi on itself. The slab was cut from the crystal at rev-vdW-DF2's lattice (a = 2.931 Å), and is 6.3 Å thick, with its lowest 50% of atoms held and Ru and Si outermost. In rev-vdW-DF2 it had the lowest surface energy of 8 endings of 5 low-index faces that aren't polar, each in its smallest cell, at chemical potentials midway between those of the film's equilibria with its two neighbouring solids. In rev-vdW-DF2's tests of this slab with Cl, CO and an adatom, a finer k-mesh than the energies' moved an energy of adsorption by up to 0.03 eV (1.5%), a wider cell (where the site was the same) by 0.02 eV (1.1%), and more held layers by 0.04 eV (2.2%), where the percentages are of those energies' mean size. The film is taken to be this form of the crystal, though it may grow in another, or be amorphous.", "method": "Plane-wave PAW DFT in our DFT code. rev-vdW-DF2 made the structures and vibrations, from starts that learned potentials proposed, and r²SCAN+rVV10, optB88-vdW and RPBE are single points on those structures. optB88-vdW is close kin to rev-vdW-DF2, so their agreement shows little, and RPBE has no dispersion, so it binds large fragments too weakly. A star marks what is adsorbed. Each fragment is alone in its cell on a clean face, where a film that grows is crowded and rough. Energies are electronic, with no zero-point energy unless they say so. The slab is Ru32Si32, with its lowest 32 atoms held, in a cell of 0.97 nm² by 22.5 Å, with a dipole correction. Its k-mesh is 2×2 shifted for structures and 3×3 for energies, which are extrapolated from a Gaussian smearing of 0.2 eV. Each energy had a search for lower electronic states. rev-vdW-DF2's also tested for a magnet, and the other methods have spin only where it found one. Wavenumbers are with the slab held still, so by the reduced mass the stretch of a bond to one of its atoms is too low, by up to about half where that atom is much the lighter. Reactants and products are each at their lowest found, and apart, from runs that aren't among those timed here. Atoms count as bonded within 1.22 times the sum of their covalent radii plus 0.1 Å, and hollows of different stacking aren't told apart.", "search": "The learned potential PET-MAD began 18 scans and 40 guesses with the bonds half made, and refined the lowest, which it also tried at 24 other places. Another learned potential climbed from 32 copies of the lowest tops. DFT tried 2 of the lowest paths, and a lower one may exist. Moves between sites and conformers are taken to be faster than the step. One calculator jumped between all these structures, which is the likely cause of any warning on its trajectory's energy.", "known_errors": ["Against 15 barriers of small molecules on Ru, Rh, Ir and NiAl, derived from measurements (three are those of functionals that match molecular beams, one of them RPBE), the mean absolute error was 0.41 eV (46% of the mean size) in rev-vdW-DF2, 0.50 (55%) in r²SCAN+rVV10, 0.35 (39%) in optB88-vdW and 0.16 (18%) in RPBE. On average rev-vdW-DF2 put the 7 from the gas 0.56 eV (77%) too low, the 5 splittings on the surface 0.29 eV (31%) too low and the 3 recombinations 0.28 eV (22%) too high. In rev-vdW-DF2, 29 differences between them of over 0.2 eV (0.87 on average) were 58% off, and 86% had the right sign. So rev-vdW-DF2 missed our pass mark (0.2 eV and 25%, with differences under 50% off and 85% right in sign). RPBE met it. Trends between faces are barely tested. No measured case had a halogen, a precursor or a large ligand, or was on Mo or a silicide.", "A random 162 steps were searched again on PET-MAD alone, about three times as hard and from another seed. In rev-vdW-DF2 its top was over 0.1 eV lower (about 14% of a typical barrier) in 24, and that much higher in 11. Only 10 of the lower ones were converged saddles that lead to the products, and those were at most 0.5 eV lower.", "As a test of the program alone, VASP made r²SCAN+rVV10 single points on the same structures for 1099 steps of smaller fragments without spin. Its barriers differed from our DFT code's by a mean 0.004 eV (0.6% of their mean size), and by at most 0.03."], "outcome": "The top is a saddle that was converged on DFT's forces, with a negative curvature along its mode. DFT relaxations from its two sides gave the structures before and after it. Those could stop at 0.05 eV/Å, so either may be a shelf and no true minimum.", "top_above_the_reactants_eV": {"rev-vdW-DF2": 1.86, "r²SCAN+rVV10": 1.98, "optB88-vdW": 1.82, "RPBE": 1.8, "range": "0.18 eV, 10% of their mean size (0.16 eV without RPBE)"}, "reaction_energy_eV": {"rev-vdW-DF2": 0.95, "r²SCAN+rVV10": 0.96, "optB88-vdW": 0.97, "RPBE": 0.78, "range": "0.19 eV, 21% of their mean size (0.02 eV without RPBE)", "signs": "agree"}, "rates": {"about": "By transition-state theory, at kT/h over the highest in free energy of the top and the two sides, with no tunnelling, diffusion or count of equivalent paths. Where two fragments meet, a constant is per site, and is to be multiplied by both coverages. The adsorbate's atoms vibrate harmonically on a rigid slab, with imaginary modes and those under 50 cm⁻¹ raised to that, which understates the entropy of what is loosely bound.", "°C": [200, 300, 400], "forward": {"rev-vdW-DF2_zero_point_change_to_the_top_eV": -0.13, "rev-vdW-DF2_prefactor_over_the_top_at_300_°C_per_s": "5.5e+13", "log10_rate_constant_per_s": {"rev-vdW-DF2": [-4.9, -1.5, 0.9], "r²SCAN+rVV10": [-6.2, -2.6, 0.0], "optB88-vdW": [-4.4, -1.1, 1.2], "RPBE": [-4.3, -1.0, 1.3], "range": [1.9, 1.6, 1.3], "range_without_RPBE": [1.8, 1.5, 1.2]}}, "backward": {"rev-vdW-DF2_zero_point_change_to_the_top_eV": -0.02, "rev-vdW-DF2_prefactor_over_the_top_at_300_°C_per_s": "1.3e+12", "log10_rate_constant_per_s": {"rev-vdW-DF2": [2.6, 4.3, 5.4], "r²SCAN+rVV10": [1.4, 3.3, 4.6], "optB88-vdW": [3.3, 4.8, 5.9], "RPBE": [1.4, 3.3, 4.6], "range": [1.9, 1.5, 1.3], "range_without_RPBE": [1.9, 1.5, 1.3]}}}, "in_rev-vdW-DF2": {"apart": {"CH3C(C)C(C)CH3*": "C to 2 Ru and 1 Si (×2); C to 1 Ru (×2)", "CH3CC*": "C to 2 Ru and 1 Si; C to 2 Ru"}, "along_the_path": {"before": {"eV_against_the_top_on_the_structures_mesh": -0.82, "parting_C2–C7_Å": 1.58, "bonded": "C to 2 Ru and 1 Si (×2); C to 1 Ru (×2)"}, "top": {"eV_against_the_top_on_the_structures_mesh": 0.0, "parting_C2–C7_Å": 2.36, "bonded": "C to 2 Ru and 1 Si (×2); C to 1 Ru (×2)"}, "after": {"eV_against_the_top_on_the_structures_mesh": -0.99, "parting_C2–C7_Å": 4.76, "bonded": "C to 2 Ru and 1 Si (×2); C to 2 Ru (×2)"}}, "at_the_top": {"bonds_to_the_slab_Å": {"C1–Si(s)": [1.85], "C1–Ru(s)": [2.15, 2.19], "C2–Ru(s)": [2.29], "C7–Ru(s)": [2.29], "C8–Si(s)": [1.85], "C8–Ru(s)": [2.15, 2.19]}, "own_bonds_Å": {"C1–C2": 1.33, "C2–C3": 1.48, "C7–C8": 1.33, "C7–C9": 1.48}, "bader_charge_e": -1.89, "bader_charges_e": {"C1": -0.9, "C2": -0.21, "C3": 0.07, "C7": -0.21, "C8": -0.9, "C9": 0.07}, "work_function_eV": {"clean": 5.14, "with_it": 4.22}, "d_band_centre_of_the_bonded_atoms_when_clean_eV": -1.33, "largest_move_of_a_slab_atom_Å": 0.36, "wavenumbers_cm-1": "423i 98 103 114 183 204 238 257 271 297 331 331 464 481 515 537 860 921 946 962 1019 1023 1335 1345 1398 1408 1421 1425 1519 1571 2919 2920 2973 2976 3007 3008", "structure_Å": "C1 0.00 0.00 1.11; C2 -0.67 -0.83 1.92; C3 -1.33 -0.89 3.24; H4 -0.60 -0.78 4.06; H5 -2.06 -0.07 3.31; H6 -1.88 -1.84 3.37; C7 0.71 -2.74 1.92; C8 0.05 -3.57 1.11; C9 1.38 -2.67 3.24; H10 1.93 -1.73 3.37; H11 0.65 -2.79 4.06; H12 2.11 -3.50 3.31; Si(s) 1.19 -0.69 -0.13; Ru(s) -1.76 -0.54 -0.07; Ru(s) -0.09 1.79 -0.08; Ru(s) 1.80 -3.03 -0.07; Si(s) -1.14 -2.88 -0.13; Ru(s) 0.14 -5.36 -0.08"}}, "run_times": ["a search for a fragment's poses with the learned potential PET-MAD (76 atoms): 318 s on 16 vCPUs (AMD EPYC).", "a search for a step's saddles with the learned potential PET-MAD (76 atoms): 485 s on 16 vCPUs (AMD EPYC).", "rev-vdW-DF2 search for a saddle and its ends in our DFT code, with the learned potential PET-MAD choosing the steps, 2 runs (76 atoms): 220 to 260 s each on 16 vCPUs (AMD EPYC).", "rev-vdW-DF2 relaxation of a slab in our DFT code (64 atoms): 22 s on 16 vCPUs (AMD EPYC).", "rev-vdW-DF2 single point on a slab in our DFT code, with a search for lower electronic states, 3 runs (64 to 76 atoms): 13 to 148 s each on 16 vCPUs (AMD EPYC).", "r²SCAN+rVV10 single point on a slab in our DFT code, with a search for lower electronic states, 2 runs (64 to 76 atoms): 57 to 92 s each on 16 vCPUs (AMD EPYC).", "optB88-vdW single point on a slab in our DFT code, with a search for lower electronic states, 2 runs (64 to 76 atoms): 25 to 94 s each on 16 vCPUs (AMD EPYC, Intel Xeon).", "RPBE single point on a slab in our DFT code, with a search for lower electronic states, 2 runs (64 to 76 atoms): 15 to 34 s each on 16 vCPUs (AMD EPYC, Intel Xeon).", "searches for saddles and their ends with a learned potential, and not DFT (76 atoms): 7 s on one shared H100.", "rev-vdW-DF2 force constants of an adsorbate by finite differences in our DFT code, 2 runs (76 atoms): 303 to 346 s each on 16 vCPUs (AMD EPYC)."]}